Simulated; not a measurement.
{"formula": "Ni(IO3)2·2H2O", "space_group": "Pbca", "property": "one free layer's structure and bands, and the energy to peel it off the crystal", "method": {"name": "r²SCAN+rVV10, with HSE06 for the gap that is marked so", "program": "dft", "known_error": "Layers with moments or a Hubbard U are all but untested against measurement, and in our tests of r²SCAN+rVV10 on others its exfoliation energies lay within the wide scatter of measurements for three crystals and 35% under the one measurement for a fourth, the gaps of 11 monolayers were on average a fifth narrower than tunnelling spectra give on a substrate (which itself narrows them), and the ionisation energies of three dichalcogenides were within 0.15 eV of the usual values on a substrate, so that with the narrow gaps their affinities came out 0.4 to 0.6 eV too large, while wide-gap BN's ionisation energy was 1.5 eV too small. Those tests were all without HSE06."}, "notes": ["The layers touch through hydrogen atoms and may be held by hydrogen bonds, which hold none of the crystals in our tests.", "The layer's other figures leave out spin–orbit coupling.", "The free layer keeps the order of spins that it has within the crystal, and no other was tried.", "The shortest contact between the crystal's layers is H–O.", "The layer was relaxed with about 14 Å of vacuum between its images, keeping its symmetry, and wasn't tested for distortions or unstable vibrations. Its cell is converged to about 0.3% by its stress, with any steps made between relaxations in fixed cells.", "The space group and the ground state are the bulk crystal's, as are the sizes of the errors in the later notes, though their warnings about the method hold for the layer too.", "The remaining notes are on the crystal's structure and ground state.", "Without a U, the gap in r²SCAN+rVV10 of a compound with moments on an open d shell can be several times too narrow.", "r²SCAN+rVV10 can choose the wrong magnetic order, or give one to a crystal that really has none."], "caution": "Some of these results are doubtful; see the notes after them.", "structure": {"free_layer": {"layer_group_in_its_standard_setting": "p2_1/b11", "cell": {"a": 6.282, "b": 9.321, "gamma": 90.0}, "columns": ["element", "x", "y", "height_Å", "moment_within_its_sphere_μB"], "atoms": [["Ni", 0.0, 0.0, 0.0, 1.66], ["Ni", 0.5, 0.5, 0.0, -1.66], ["H", 0.6881, 0.3958, -2.151, 0.0], ["H", 0.8119, 0.8958, -2.151, 0.0], ["H", 0.7449, 0.0594, -2.025, 0.0], ["H", 0.7551, 0.5594, -2.025, 0.0], ["H", 0.2449, 0.4406, 2.025, 0.0], ["H", 0.2551, 0.9406, 2.025, 0.0], ["H", 0.1881, 0.1042, 2.151, 0.0], ["H", 0.3119, 0.6042, 2.151, 0.0], ["I", 0.1691, 0.711, -1.451, 0.0], ["I", 0.3309, 0.211, -1.451, 0.0], ["I", 0.6691, 0.789, 1.451, 0.0], ["I", 0.8309, 0.289, 1.451, 0.0], ["O", 0.5669, 0.1893, -2.443, 0.01], ["O", 0.9331, 0.6893, -2.443, -0.01], ["O", 0.6387, 0.4898, -1.873, -0.02], ["O", 0.8613, 0.9898, -1.873, 0.02], ["O", 0.2145, 0.5277, -0.924, -0.03], ["O", 0.2855, 0.0277, -0.924, 0.03], ["O", 0.553, 0.7144, -0.074, -0.04], ["O", 0.947, 0.2144, -0.074, 0.04], ["O", 0.053, 0.7856, 0.074, 0.04], ["O", 0.447, 0.2856, 0.074, -0.04], ["O", 0.7145, 0.9723, 0.924, 0.03], ["O", 0.7855, 0.4723, 0.924, -0.03], ["O", 0.1387, 0.0102, 1.873, 0.02], ["O", 0.3613, 0.5102, 1.873, -0.02], ["O", 0.0669, 0.3107, 2.443, -0.01], ["O", 0.4331, 0.8107, 2.443, 0.01]], "relaxed_in": "r²SCAN+rVV10"}, "bulk_crystal": {"cell": {"a": 6.508, "b": 9.048, "c": 11.988}, "sites": [["Ni", "4a", 0, 0, 0], ["H", "8c", 0.2743, 0.0669, 0.1473], ["H", "8c", 0.249, 0.6053, 0.645], ["I", "8c", 0.2149, 0.2252, 0.3649], ["O", "8c", 0.0527, 0.7104, 0.4492], ["O", "8c", 0.1725, 0.7222, 0.2265], ["O", "8c", 0.1758, 0.0761, 0.8719], ["O", "8c", 0.2413, 0.0183, 0.5971]], "relaxed_in": "r²SCAN+rVV10", "starting_structure": "a measured one from the Crystallography Open Database"}}, "values": {"exfoliation_energy_meV_per_Å2": 40.5, "exfoliation_energy_meV_per_atom": 79, "exfoliation_energy_without_relaxing_the_layer_meV_per_Å2": 94.8, "layer_band_gap_eV": 3.01, "layer_gap_is_direct": null, "layer_least_direct_gap_eV": 3.06, "layer_least_direct_gap_at": "Γ", "layer_band_gap_hse06_eV": 4.76, "layer_band_gap_with_spin_orbit_eV": 2.95, "layer_ionisation_energy_eV": 6.19, "layer_electron_affinity_eV": 3.18, "layer_magnetic_order": "antiferromagnetic", "layer_thickness_between_outermost_nuclei_Å": 4.89, "layer_strain_when_freed_percent": {"least": -3.5, "greatest": 3.0}, "layer_spacing_in_the_crystal_Å": 5.99, "shortest_contact_between_layers_Å": 1.73}, "ground_state": {"method": "r²SCAN+rVV10", "program": "dft", "energy_above_hull_meV_per_atom": 0, "magnetic_order": "antiferromagnetic"}, "notes_on_the_results": {"notes": ["The layer changes its shape when it's freed, with atoms moving by up to 1.9 Å.", "The layer's gap comes out indirect, with its valence top at S and its conduction bottom at Γ, but by under 0.1 eV, too little for the method to settle.", "In HSE06, by the DFT code, at the same positions and without spin–orbit coupling, the layer's gap is 4.76 eV. The crystal's gap in HSE06 is 3.82 eV.", "In the DFT code's r²SCAN+rVV10, the layer's gap is 2.95 eV with spin–orbit coupling and 3.01 eV without. The run with the coupling was started with the spins along the layer's normal."]}, "run_times": {"this_property": ["r²SCAN+rVV10 single point, 13 runs (spin-polarised): from 22 s (30 atoms, 12 k-points, cell with vacuum) to 71 s (60 atoms, 36 k-points) on 16 vCPUs, summing to 11 min.", "r²SCAN+rVV10 relaxation in a fixed cell, 9 runs (spin-polarised): from 32 s (30 atoms, 12 k-points, cell with vacuum, 5 steps) to 4.2 min (60 atoms, 36 k-points, 13 steps) on 16 vCPUs (AMD EPYC), summing to 14 min.", "r²SCAN+rVV10 single point with band energies, 5 runs (30 atoms, spin-polarised, cell with vacuum): from 47 s (8 k-points, bands at 17 k-points) to 73 s (12 k-points, bands at 49 k-points) on 16 vCPUs (AMD EPYC), summing to 4.7 min.", "HSE06 single point with band energies, 2 runs (spin-polarised): 60 s (30 atoms, 6 k-points, bands at 2 k-points, cell with vacuum) and 1.7 min (60 atoms, 18 k-points, bands at 1 k-point) on 32 vCPUs (AMD EPYC).", "r²SCAN+rVV10+SOC single point with band energies (30 atoms, 8 k-points, bands at 17 k-points, cell with vacuum): 63 s on 16 vCPUs (AMD EPYC).", "Together these used 9.6 vCPU-hours."]}}